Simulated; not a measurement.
{"series": "Ions by the loss of H from RhH(CO)ₙ, in the gas", "what_changes": "the number of CO ligands, n", "about": "These values are gathered from the members' own records, and the series may have further members that aren't given here. A pair of members is compared in the methods that have both. The methods disagree on it if two put it in opposite orders, each by more than any stated margin, and it's otherwise too close to tell if one is within that margin. Signs are counted likewise. A percentage is null where the mean size is within the margin. Agreement between methods doesn't show that they're right.", "quantities": [{"quantity": "the threshold at 0 K of dissociative attachment, with the electron on what is lost, in eV", "methods_and_checks": ["A threshold is the least energy that an electron has to bring for the parts at rest, with no barrier or resonance calculated, and a negative one means that the step gives out energy. Single points in PySCF, in a triple-zeta basis with diffuse functions (quadruple zeta for CCSD(T)), on ωB97X-D3(BJ) structures, with a shared spin–orbit shift and, unless the value is vertical, zero-point energy. A member may never have been made. Each ion has the lowest form that any start reached. Other isomers weren't searched for, and may lie lower. Thresholds of attachment aren't checked against measurements."], "members": [{"member": "e⁻ + RhH → Rh + H⁻", "note": "The doublet of Rh lies too close to its quartet to be sure of its spin. One determinant may give only part of the spin–orbit lowering of the free Rh, so thresholds that produce it may be too high.", "ωB97M-V": 2.22, "PBE0-D3(BJ)": 2.22, "r²SCAN-D4": 2.27, "B2GP-PLYP-D3(BJ)": 2.25, "CCSD(T)": 2.16}, {"member": "e⁻ + RhH(CO) → Rh(CO) + H⁻", "ωB97M-V": 1.88, "PBE0-D3(BJ)": 2.12, "r²SCAN-D4": 2.24, "B2GP-PLYP-D3(BJ)": 2.22, "CCSD(T)": 2.16}, {"member": "e⁻ + RhH(CO)2 → Rh(CO)2 + H⁻", "ωB97M-V": 2.16, "PBE0-D3(BJ)": 2.2, "r²SCAN-D4": 2.19, "B2GP-PLYP-D3(BJ)": 2.32, "CCSD(T)": 2.26}, {"member": "e⁻ + RhH(CO)3 → Rh(CO)3 + H⁻", "ωB97M-V": 2.3, "PBE0-D3(BJ)": 2.33, "r²SCAN-D4": 2.28, "B2GP-PLYP-D3(BJ)": 2.45, "CCSD(T)": 2.36}, {"member": "e⁻ + RhH(CO)4 → Rh(CO)4 + H⁻", "ωB97M-V": 2.14, "PBE0-D3(BJ)": 2.14, "r²SCAN-D4": 2.1, "B2GP-PLYP-D3(BJ)": 2.35}], "agreement": {"margin": 0.05, "all methods": {"on_each_member's_sign": {"agree": 5, "disagree": 0}, "on_each_pair's_order": {"agree": 2, "disagree": 3, "too_close_to_tell": 5}}, "PBE0-D3(BJ) against ωB97M-V": {"on_each_member's_sign": {"agree": 5, "disagree": 0}, "on_each_pair's_order": {"agree": 7, "disagree": 0, "too_close_to_tell": 3}, "mean_difference": 0.062, "mean_absolute_difference_as_percent_of_the_mean_size": 2.9, "mean_absolute_difference_in_changes_between_members_as_percent_of_their_mean_size": 56.5}, "r²SCAN-D4 against ωB97M-V": {"on_each_member's_sign": {"agree": 5, "disagree": 0}, "on_each_pair's_order": {"agree": 4, "disagree": 1, "too_close_to_tell": 5}, "mean_difference": 0.076, "mean_absolute_difference_as_percent_of_the_mean_size": 4.7, "mean_absolute_difference_in_changes_between_members_as_percent_of_their_mean_size": 94.6}, "B2GP-PLYP-D3(BJ) against ωB97M-V": {"on_each_member's_sign": {"agree": 5, "disagree": 0}, "on_each_pair's_order": {"agree": 6, "disagree": 2, "too_close_to_tell": 2}, "mean_difference": 0.178, "mean_absolute_difference_as_percent_of_the_mean_size": 8.3, "mean_absolute_difference_in_changes_between_members_as_percent_of_their_mean_size": 73.9}, "CCSD(T) against ωB97M-V": {"on_each_member's_sign": {"agree": 4, "disagree": 0}, "on_each_pair's_order": {"agree": 4, "disagree": 1, "too_close_to_tell": 1}, "mean_difference": 0.095, "mean_absolute_difference_as_percent_of_the_mean_size": 5.8, "mean_absolute_difference_in_changes_between_members_as_percent_of_their_mean_size": 80.3}}}, {"quantity": "the threshold at 0 K of dissociative ionisation, in eV", "methods_and_checks": ["A threshold is the least energy that an electron has to bring for the parts at rest, with no barrier or resonance calculated, and a negative one means that the step gives out energy. Single points in PySCF, in a triple-zeta basis with diffuse functions (quadruple zeta for CCSD(T)), on ωB97X-D3(BJ) structures, with a shared spin–orbit shift and, unless the value is vertical, zero-point energy. A member may never have been made. Each ion has the lowest form that any start reached. Other isomers weren't searched for, and may lie lower. The check that follows covers only the members that are marked as within it. On 16 measured thresholds of dissociative ionisation (of halomethanes, three hydrides and three carbonyls), ωB97M-V is off by a mean of 0.25 eV (2.1%), which passes the limit of 3% that was set beforehand, as do its trends."], "members": [{"member": "e⁻ + RhH → Rh⁺ + H + 2 e⁻", "note": "One determinant may give only part of the spin–orbit lowering of the free Rh⁺, so thresholds that produce it may be too high.", "ωB97M-V": 10.09, "PBE0-D3(BJ)": 10.33, "r²SCAN-D4": 10.65, "B2GP-PLYP-D3(BJ)": 10.16, "CCSD(T)": 10.32}, {"member": "e⁻ + RhH(CO) → Rh(CO)⁺ + H + 2 e⁻", "note": "ωB97M-V is 0.42 eV from CCSD(T) for this value, so the main value is unsure. CCSD(T) is unsure, since its triples move it by 0.60 eV for this value.", "ωB97M-V": 10.32, "PBE0-D3(BJ)": 10.5, "r²SCAN-D4": 10.86, "B2GP-PLYP-D3(BJ)": 10.7, "CCSD(T)": 10.74}, {"member": "e⁻ + RhH(CO)2 → Rh(CO)2⁺ + H + 2 e⁻", "note": "The methods disagree on the spin of Rh(CO)2⁺: the triplet is lower in ωB97M-V, by up to 0.08 eV. The relaxed Rh(CO)2⁺ is taken as the singlet in every method.", "ωB97M-V": 10.58, "PBE0-D3(BJ)": 10.64, "r²SCAN-D4": 10.87, "B2GP-PLYP-D3(BJ)": 10.81, "CCSD(T)": 10.77}, {"member": "e⁻ + RhH(CO)3 → Rh(CO)3⁺ + H + 2 e⁻", "ωB97M-V": 10.33, "PBE0-D3(BJ)": 10.43, "r²SCAN-D4": 10.68, "B2GP-PLYP-D3(BJ)": 10.58, "CCSD(T)": 10.48}, {"member": "e⁻ + RhH(CO)4 → Rh(CO)4⁺ + H + 2 e⁻", "ωB97M-V": 9.32, "PBE0-D3(BJ)": 9.43, "r²SCAN-D4": 9.77, "B2GP-PLYP-D3(BJ)": 9.62}], "agreement": {"margin": 0.05, "all methods": {"on_each_member's_sign": {"agree": 5, "disagree": 0}, "on_each_pair's_order": {"agree": 7, "disagree": 0, "too_close_to_tell": 3}}, "PBE0-D3(BJ) against ωB97M-V": {"on_each_member's_sign": {"agree": 5, "disagree": 0}, "on_each_pair's_order": {"agree": 9, "disagree": 0, "too_close_to_tell": 1}, "mean_difference": 0.138, "mean_absolute_difference_as_percent_of_the_mean_size": 1.4, "mean_absolute_difference_in_changes_between_members_as_percent_of_their_mean_size": 15.9}, "r²SCAN-D4 against ωB97M-V": {"on_each_member's_sign": {"agree": 5, "disagree": 0}, "on_each_pair's_order": {"agree": 7, "disagree": 0, "too_close_to_tell": 3}, "mean_difference": 0.438, "mean_absolute_difference_as_percent_of_the_mean_size": 4.3, "mean_absolute_difference_in_changes_between_members_as_percent_of_their_mean_size": 26.4}, "B2GP-PLYP-D3(BJ) against ωB97M-V": {"on_each_member's_sign": {"agree": 5, "disagree": 0}, "on_each_pair's_order": {"agree": 9, "disagree": 0, "too_close_to_tell": 1}, "mean_difference": 0.246, "mean_absolute_difference_as_percent_of_the_mean_size": 2.4, "mean_absolute_difference_in_changes_between_members_as_percent_of_their_mean_size": 25.0}, "CCSD(T) against ωB97M-V": {"on_each_member's_sign": {"agree": 4, "disagree": 0}, "on_each_pair's_order": {"agree": 4, "disagree": 0, "too_close_to_tell": 2}, "mean_difference": 0.248, "mean_absolute_difference_as_percent_of_the_mean_size": 2.4, "mean_absolute_difference_in_changes_between_members_as_percent_of_their_mean_size": 57.4}}}, {"quantity": "the threshold at 0 K of dissociative attachment, with the electron on what remains, in eV", "methods_and_checks": ["A threshold is the least energy that an electron has to bring for the parts at rest, with no barrier or resonance calculated, and a negative one means that the step gives out energy. Single points in PySCF, in a triple-zeta basis with diffuse functions (quadruple zeta for CCSD(T)), on ωB97X-D3(BJ) structures, with a shared spin–orbit shift and, unless the value is vertical, zero-point energy. A member may never have been made. Each ion has the lowest form that any start reached. Other isomers weren't searched for, and may lie lower. Thresholds of attachment aren't checked against measurements."], "members": [{"member": "e⁻ + RhH → Rh⁻ + H", "note": "One determinant may give only part of the spin–orbit lowering of the free Rh⁻, so thresholds that produce it may be too high.", "ωB97M-V": 1.98, "PBE0-D3(BJ)": 1.89, "r²SCAN-D4": 1.94, "B2GP-PLYP-D3(BJ)": 1.79, "CCSD(T)": 1.75}, {"member": "e⁻ + RhH(CO) → Rh(CO)⁻ + H", "note": "ωB97M-V is 0.37 eV from CCSD(T) for this value, so the main value is unsure.", "ωB97M-V": 1.79, "PBE0-D3(BJ)": 1.53, "r²SCAN-D4": 1.51, "B2GP-PLYP-D3(BJ)": 1.15, "CCSD(T)": 1.42}, {"member": "e⁻ + RhH(CO)2 → Rh(CO)2⁻ + H", "note": "ωB97M-V is 0.35 eV from CCSD(T) for this value, so the main value is unsure.", "ωB97M-V": 1.11, "PBE0-D3(BJ)": 0.77, "r²SCAN-D4": 0.64, "B2GP-PLYP-D3(BJ)": 0.31, "CCSD(T)": 0.76}, {"member": "e⁻ + RhH(CO)3 → Rh(CO)3⁻ + H", "ωB97M-V": 0.91, "PBE0-D3(BJ)": 0.6, "r²SCAN-D4": 0.44, "B2GP-PLYP-D3(BJ)": 0.26, "CCSD(T)": 0.69}, {"member": "e⁻ + RhH(CO)4 → Rh(CO)4⁻ + H", "note": "ωB97M-V lies 0.32 eV outside the other functionals' range for this value, so the main value is unsure. In smaller compounds of transition metals where it did so, CCSD(T) usually lay towards the others.", "ωB97M-V": 0.34, "PBE0-D3(BJ)": 0.02, "r²SCAN-D4": -0.13, "B2GP-PLYP-D3(BJ)": -0.33}], "agreement": {"margin": 0.05, "all methods": {"on_each_member's_sign": {"agree": 4, "disagree": 1}, "on_each_pair's_order": {"agree": 9, "disagree": 0, "too_close_to_tell": 1}}, "PBE0-D3(BJ) against ωB97M-V": {"on_each_member's_sign": {"agree": 4, "disagree": 0, "too_close_to_tell": 1}, "on_each_pair's_order": {"agree": 10, "disagree": 0}, "mean_difference": -0.264, "mean_absolute_difference_as_percent_of_the_mean_size": 21.5, "mean_absolute_difference_in_changes_between_members_as_percent_of_their_mean_size": 13.5}, "r²SCAN-D4 against ωB97M-V": {"on_each_member's_sign": {"agree": 4, "disagree": 1}, "on_each_pair's_order": {"agree": 10, "disagree": 0}, "mean_difference": -0.346, "mean_absolute_difference_as_percent_of_the_mean_size": 28.2, "mean_absolute_difference_in_changes_between_members_as_percent_of_their_mean_size": 25.2}, "B2GP-PLYP-D3(BJ) against ωB97M-V": {"on_each_member's_sign": {"agree": 4, "disagree": 1}, "on_each_pair's_order": {"agree": 9, "disagree": 0, "too_close_to_tell": 1}, "mean_difference": -0.59, "mean_absolute_difference_as_percent_of_the_mean_size": 48.1, "mean_absolute_difference_in_changes_between_members_as_percent_of_their_mean_size": 30.0}, "CCSD(T) against ωB97M-V": {"on_each_member's_sign": {"agree": 4, "disagree": 0}, "on_each_pair's_order": {"agree": 6, "disagree": 0}, "mean_difference": -0.293, "mean_absolute_difference_as_percent_of_the_mean_size": 20.2, "mean_absolute_difference_in_changes_between_members_as_percent_of_their_mean_size": 14.7}}}]}